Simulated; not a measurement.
{"property": "nucleation of a metal on a surface: a small cluster, flat against heaped", "metal": "Ir", "atoms": 3, "substrate": "bare monoclinic WO₃(001)", "series": ["Ir clusters on bare monoclinic WO₃(001), by the number of atoms", "Clusters of 3 atoms on bare monoclinic WO₃(001), by the metal", "Clusters of 3 Ir atoms, by the substrate"], "slab": "The slab was cut from the bulk crystal, with 4 layers of octahedra, of which the lowest 2 are held. Half of the outer W keep their upright O. Its back is bare and relaxed. Its cell has 128 atoms. The crystal's relaxed lattice is up to 2.5% from the measured one (Acta Cryst. B 25, 1420), and the slab's W planes lie 3 to 4% further apart than in that relaxed crystal. A metal can give electrons to this oxide's low empty band. Its energies would then depend more on the cell, the k-mesh and any self-trapping, which weren't tested here.", "method": "Plane-wave PAW DFT, with a dipole correction, a 2×2 k-mesh and 0.03 eV of Gaussian smearing, from which the energies are extrapolated to none. r²SCAN+rVV10 (cutoff 570 eV) chose the structures. PBEsol (510 eV) and rev-vdW-DF2 (510 eV) relaxed those again wherever they give a value, with no wider search. All are on r²SCAN+rVV10's lattice. In the DFT code each final energy had a search for lower electronic states with collinear spins, which doesn't try every magnetic order. There is no spin–orbit, zero-point or thermal term, and no vibrations were calculated. The free atom is in each method's lowest state, which needn't be the real atom's.", "search": "The learned potentials PET-MAD-S v1.6.0 and PET-OMat-S v1.0.0 (with D3) and a third one relaxed 474 random, grown and altered starts, some of them as deep as the lone adatom, and any that split or came within 4.3 Å of its periodic image was dropped. r²SCAN+rVV10 at 450 eV on a 1×1 k-mesh shifted off Γ began to relax 25 of their low structures, and went on with 10, of which 3 had the full settings. A potential also chose some of the relaxations' steps, but every structure here ends on DFT's own forces (at most 0.06 eV/Å, or 0.08 in the other relaxed methods).", "definitions": "A cluster is heaped if an atom sits on top of others, or stands over 1.2 Å above one and clearly further from the slab, so an upright one counts. Any other is called flat, and can be tilted, puckered or even three-dimensional. Either may be a saddle. One under which a bond of the slab has parted counts apart, as reacted. Reactions, alloying and defects weren't searched for. But for their difference, the energies are of the lower of flat and heaped, and a positive binding is a gain.", "known_errors": "This method missed our own marks against measurements. In r²SCAN+rVV10, dimers' binding on metals had a median error of 47% (0.09 eV; always guessing the measured median gives 34%), too strong in 6 of 14, with the right sign in 10 of 11 changes over 0.1 eV. Lone atoms' binding, nearly all on metals, had a median error of 26% (0.53 eV; always guessing the measured median gives 15%), too strong in 21 of 26, with the right sign in 48 of 62 changes over 0.1 eV. Whether the flat cluster of six is the lower gave the observed wetting in 50 of 59 pairs, and wrongly said 'wets' in 9 and 'does not wet' in 0, while guessing that metals alone are wetted gets 50. No nitride, silica or passivated face was among these. A search of twice the effort from another seed, on 25 random pairs of this sort, ended over 0.1 eV lower for 8 of 129 structures and as much higher for 1 (by at most 1.2 eV, or 11% of that one's binding against free atoms). It found 6 forms that the first hadn't, and missed 3. With a denser mesh (and a metal one layer thicker) or a wider sheet, the binding per atom of 12 clusters of four against free atoms moved by at most 0.09 eV (2%). Heaped less flat moved by at most 0.11 eV (10% of its mean size), but for one case whose new search missed the lowest heap, by 2.0 eV.", "doubts": ["Some of these results are doubtful; see the notes after them."], "energies_eV": {"heaped less flat, for the whole cluster (positive if flat is lower)": {"r²SCAN+rVV10": 0.72, "PBEsol": 0.9, "rev-vdW-DF2": 0.52}, "binding per atom, against lone adatoms": {"r²SCAN+rVV10": 0.73, "PBEsol": 0.64, "rev-vdW-DF2": 0.71}, "binding of the last atom, against a lone adatom": {"r²SCAN+rVV10": 1.51, "PBEsol": 1.28, "rev-vdW-DF2": 1.44}, "energy per atom over the bulk metal": {"r²SCAN+rVV10": 3.03, "PBEsol": 2.99, "rev-vdW-DF2": 2.96}, "binding per atom, against free atoms": {"r²SCAN+rVV10": 4.55, "PBEsol": 5.39, "rev-vdW-DF2": 4.75}}, "agreement_on_the_sign": {"heaped less flat, for the whole cluster (positive if flat is lower)": "all 3 methods agree", "binding per atom, against lone adatoms": "all 3 methods agree"}, "structures_in_r²SCAN+rVV10": {"surface_cell_ang": [[10.42, 0.0], [-0.04, 10.42]], "flat": {"shape": "planar", "raised_atoms": 0, "distances_between_neighbours_ang": [2.33, 2.4, 2.48], "each_atom's_nearest_in_the_slab_ang": ["O 1.91", "O 2.00, O 2.15", "O 2.07"], "heights_over_the_clean_slab's_highest_atom_but_H_ang": [0.46, -0.15, 0.31], "largest_move_of_a_slab_atom_but_H_ang": 0.74, "bader_charge_e": 0.99, "atoms'_Hirshfeld_moments_muB": [0.8, 0.0, 1.1], "moment_of_the_cell_muB": 2.2, "work_function_eV": 5.73, "binding_within_the_cluster_lifted_off_and_frozen_eV": 7.92, "binding_of_that_frozen_cluster_to_the_slab_eV": 5.72, "distance_to_its_periodic_image_ang": 8.1, "atoms_from_its_middle_ang": ["Ir 1.06 0.86 0.25", "Ir -1.31 0.46 -0.35", "Ir 0.24 -1.32 0.10"], "nearest_slab_atoms_ang": ["O 2.37 2.20 -0.09", "O -1.73 0.88 -2.26", "O 1.37 -2.97 -0.44", "O -3.11 1.62 -0.27", "W 2.00 1.91 -1.91", "W -0.52 -0.73 -2.67", "O -1.99 -1.80 -2.06", "O 0.90 0.45 -2.63", "W -3.27 2.02 -2.01", "O 0.54 -2.24 -2.88", "O 0.49 3.06 -2.01", "W 1.97 -3.25 -2.10"]}, "heaped": {"shape": "planar", "raised_atoms": 1, "distances_between_neighbours_ang": [2.3, 2.38, 2.56], "each_atom's_nearest_in_the_slab_ang": ["O 1.98, O 1.98, O 2.20", "O 2.11, O 2.13", "O 3.28"], "heights_over_the_clean_slab's_highest_atom_but_H_ang": [-0.21, -0.16, 1.77], "largest_move_of_a_slab_atom_but_H_ang": 0.77, "bader_charge_e": 1.35, "atoms'_Hirshfeld_moments_muB": [0.3, -0.2, 0.9], "moment_of_the_cell_muB": 1.0, "work_function_eV": 4.66, "binding_within_the_cluster_lifted_off_and_frozen_eV": 7.84, "binding_of_that_frozen_cluster_to_the_slab_eV": 5.09, "distance_to_its_periodic_image_ang": 7.9, "atoms_from_its_middle_ang": ["Ir 1.28 -0.19 -0.68", "Ir -1.26 0.11 -0.63", "Ir -0.01 0.08 1.31"], "nearest_slab_atoms_ang": ["O 1.62 1.73 -1.00", "O 1.20 -2.16 -0.86", "O -1.92 1.38 -2.18", "O -2.22 -1.05 -2.13", "O 2.78 -0.85 -2.14", "W -0.73 0.03 -3.15", "O 0.23 -1.50 -3.23", "O 0.57 1.24 -3.31", "W 1.72 -2.67 -2.51"]}}, "lone_adatom": {"binding_against_the_free_atom_eV": {"r²SCAN+rVV10": 3.82, "PBEsol": 4.75, "rev-vdW-DF2": 4.04}, "in_r²SCAN+rVV10": {"each_atom's_nearest_in_the_slab_ang": ["O 1.94, O 1.98, O 2.04"], "heights_over_the_clean_slab's_highest_atom_but_H_ang": [-0.78], "largest_move_of_a_slab_atom_but_H_ang": 0.54, "bader_charge_e": 0.69, "atoms'_Hirshfeld_moments_muB": [0.0], "moment_of_the_cell_muB": 0.2, "work_function_eV": 6.05}}, "free_atom's_unpaired_electrons": {"r²SCAN+rVV10": 3.0, "PBEsol": 3.0, "rev-vdW-DF2": 3.0, "HSE06+D3(BJ)": 3.0}, "bulk_metal_cohesive_energy_eV": {"r²SCAN+rVV10": 7.58, "PBEsol": 8.38, "rev-vdW-DF2": 7.71}, "clean_slab_in_r²SCAN+rVV10": {"band_edges_from_the_vacuum_on_a_2x2_mesh_through_Gamma_eV": [-8.25, -6.91]}, "other_runs": "Those of the lone adatom, the clean slab and the other references are in this pair's record of two atoms, and each smaller cluster's in its own.", "notes_on_the_results": {"doubts": ["The lone adatom lies 0.8 Å below the slab's highest atom but H, and so in the surface or a hollow of it.", "An atom of the flat cluster of 2 lies 0.9 Å below the slab's highest atom but H, and so in the surface or a hollow of it.", "The program questioned the state or energy of the lone adatom in HSE06+D3(BJ) (dispersion_reference_change), the flat cluster of 2 in HSE06+D3(BJ) (dispersion_reference_change), the heaped cluster of 2 in HSE06+D3(BJ) (dispersion_reference_change) and the clean slab in HSE06+D3(BJ) (dispersion_reference_change)."]}, "run_times": ["relaxations with a learned potential, and not DFT, 4 runs (131 atoms): 1 to 22 s each on one shared H100.", "search for a cluster's structures on the learned potential PET-MAD-S v1.6.0 (131 atoms): 1,218 s on 8 vCPUs (Intel Xeon).", "search for a cluster's structures on the learned potential PET-OMat-S v1.0.0 (131 atoms): 1,246 s on 8 vCPUs (Intel Xeon).", "r²SCAN+rVV10 points of a first look at a cluster, in the DFT code, 11 runs (131 atoms): 320 to 981 s each on 8 vCPUs (AMD EPYC, AMD EPYC 9755, Intel Xeon).", "r²SCAN+rVV10 points of a first look at a cluster (first steps chosen on PET-MAD-S v1.6.0, corrected to them), in the DFT code, 6 runs (131 atoms): 494 to 2,030 s each on 8 vCPUs (AMD EPYC, AMD EPYC 9755, Intel Xeon).", "r²SCAN+rVV10 points of a first look at a cluster (first steps chosen on PET-OMat-S v1.0.0, corrected to them), in the DFT code, 8 runs (131 atoms): 441 to 1,343 s each on 8 vCPUs (AMD EPYC, AMD EPYC 9755, Intel Xeon).", "r²SCAN+rVV10 points that relax a cluster (first steps chosen on PET-OMat-S v1.0.0, corrected to them), in the DFT code, 3 runs (131 atoms): 1,611 to 2,389 s each on 8 vCPUs (AMD EPYC, Intel Xeon).", "r²SCAN+rVV10 points that relax a cluster (first steps chosen on PET-MAD-S v1.6.0, corrected to them), in the DFT code, 3 runs (131 atoms): 775 to 2,104 s each on 8 vCPUs (AMD EPYC 9755, Intel Xeon).", "r²SCAN+rVV10 points that relax a cluster, in the DFT code, 4 runs (131 atoms): 752 to 1,732 s each on 8 vCPUs (AMD EPYC, AMD EPYC 9755, Intel Xeon).", "r²SCAN+rVV10 points that relax a cluster, with the search for lower states, in the DFT code, 2 runs (131 atoms): 2,947 to 3,450 s each on 16 vCPUs (Intel Xeon).", "r²SCAN+rVV10 points that relax a cluster, with the search for lower states (first steps chosen on PET-MAD-S v1.6.0, corrected to them), in the DFT code (131 atoms): 1,014 s on 16 vCPUs (AMD EPYC).", "search for a cluster's structures at the lone adatom's depth, on the learned potential PET-MAD-S v1.6.0 (131 atoms): 248 s on 16 vCPUs (Intel Xeon).", "search for a cluster's structures at the lone adatom's depth, on the learned potential PET-OMat-S v1.0.0 (131 atoms): 180 s on 16 vCPUs (AMD EPYC).", "PBEsol points that relax a cluster, with the search for lower states, in the DFT code (131 atoms): 3,976 s on 16 vCPUs (Intel Xeon).", "rev-vdW-DF2 points that relax a cluster, with the search for lower states, in the DFT code (131 atoms): 1,333 s on 16 vCPUs (Intel Xeon).", "r²SCAN+rVV10 single points of a cluster lifted off its slab, with the search for lower states, in the DFT code, 2 runs (3 atoms): 803 to 1,341 s each on 8 vCPUs (Intel Xeon).", "PBEsol points that relax a cluster, with the search for lower states (first steps chosen on PET-MAD-S v1.6.0, corrected to them), in the DFT code (131 atoms): 874 s on 16 vCPUs (Intel Xeon).", "rev-vdW-DF2 points that relax a cluster, with the search for lower states (first steps chosen on PET-MAD-S v1.6.0, corrected to them), in the DFT code (131 atoms): 1,587 s on 16 vCPUs (Intel Xeon)."]}